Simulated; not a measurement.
{"formula": "Rb2RhU3O12", "space_group": "R-3m", "property": "refractive index and optical absorption", "method": {"name": "r²SCAN by independent particles, moved to HSE06's gap, without excitons, local fields, phonons or spin–orbit coupling", "program": "dft", "known_error": "We have no test on magnets, and in our tests on 54 other crystals with direct gaps over 1.2 eV, it missed the refractive index measured below the gap by 3% on average."}, "notes": ["Spin–orbit coupling, which is left out, may change the gap and this spectrum.", "The onsets share the error of HSE06's gap. In our one test on a magnet of a 4d or 5d metal HSE06's gap was about 2 eV wider than the measured one, and in 44 magnetic insulators of 3d metals it missed by 0.7 eV on average.", "The remaining notes are on the crystal's structure and ground state.", "The magnetic orders were compared without spin–orbit coupling, which is strong on Rh, and can change which is lowest.", "r²SCAN can choose the wrong magnetic order, or give one to a crystal that really has none."], "caution": "Some of these results are doubtful; see the notes after them.", "values": {"refractive_index_at_long_wavelengths": 2.26, "electronic_permittivity": 5.09, "refractive_index_at_589_nm": 2.29, "refractive_index_at_589_nm_by_polarisation": {"across c": 2.34, "along c": 2.18}, "birefringence_at_long_wavelengths": 0.228, "birefringence_at_589_nm": 0.408, "abbe_number": null, "onset_of_direct_absorption_at_1_per_μm_eV": 1.58, "onset_above_band_gap_eV": 0.0, "onset_of_direct_absorption_at_10_per_μm_eV": 1.6, "direct_absorption_at_589_nm_per_μm": 0.54, "efficiency_of_an_ideal_solar_cell_0.5_μm_thick_by_direct_absorption_percent": 28.3}, "structure": {"cell": {"a": 7.861, "c": 17.864}, "sites": [["Rb", "6c", 0, 0, 0.3666], ["Rh", "3a", 0, 0, 0], ["U", "9d", 0.5, 0, 0.5], ["O", "18h", 0.1199, 0.8801, 0.9391], ["O", "18h", 0.1272, 0.8728, 0.196]], "relaxed_in": "r²SCAN", "starting_structure": "a calculated one from the Alexandria database"}, "ground_state": {"method": "r²SCAN", "program": "dft", "energy_above_hull_meV_per_atom": 75, "magnetic_order": "antiferromagnetic"}, "notes_on_the_results": {"notes": ["Every transition is moved up by 1.23 eV, which makes the least direct gap 1.58 eV, as in HSE06. That is also its band gap.", "The transition across r²SCAN's least direct gap is weak: its Kane energy 2|p|²/m is 0.03 eV, as a mean over polarisations (0.01 across c and 0.06 along c). No transition at that point up to 3.0 eV higher has a mean Kane energy of 1 eV. But absorption is strong just above that gap, so the transition across the least direct gap doesn't describe the edge.", "The polarisations' onsets lie close together: their spread, from where one reaches 1 per μm to where all do, is 0.02 eV.", "Up to 9 eV, the mean ε₂, smoothed by 0.1 eV, has 5 peaks, of which the lowest in energy and the most prominent are 1.8 at 2.3 eV, 4.3 at 4.7 eV, 4.6 at 5.3 eV and 4.7 at 7.2 eV.", "Light of 589 nm lies above the direct gap, so the index there is the real part of a complex one, which we haven't tested and which can change fast with the wavelength. The mean index rises by 0.1122 from 656 to 486 nm, for an Abbe number of 11.6, which doesn't count, since the crystal absorbs at or near those wavelengths.", "Sunlight (AM1.5G) offers 26.2 mA/cm² above the band gap of 1.58 eV, of which a film 500 nm thick on a mirror, with no reflection at its front, absorbs 24.0. With only the radiative loss of a perfect absorber with that gap, a film's efficiency would be 28.3%. That is as uncertain as the absorption near the edge.", "The shift exceeds the gap that it corrects, so the strength of the absorption near the edge is uncertain. Where that absorption is strong, the index is uncertain too, even at long wavelengths. In a magnet one shift for all transitions is crude, and those within an ion's own shell, which colour many such crystals, are missing. Its magnetic order, with its orbitals, has less symmetry than the given structure, and so adds to any difference between polarisations. Domains, or warmth, would average that part out. With uranium, spin–orbit coupling could lower the edge by anything from almost nothing to about 1.2 eV, and no value from this spectrum is corrected for that. If p, d or f levels of uranium form a band edge, spin–orbit coupling mixes them, which can brighten a weak or forbidden transition, though not one that parity forbids. r²SCAN misplaces the f levels of uranium, so the transitions from or to them are unreliable.", "The order of its spins splits polarisations that the given structure makes alike, so the spread of the onsets is unsure, and the birefringence may owe something to that order.", "HSE06 can hold up moments and open a false gap in a compound of a 4d or 5d metal that is really a metal, as many ruthenates and molybdates are.", "The remaining notes are on the crystal's structure and ground state.", "A distortion to a lower symmetry strains the crystal by up to 0.2% and shifts atoms by up to 0.05 Å, which is averaged out in the structure that is given.", "The ground state's band edges weren't searched for again with spin–orbit coupling, so its gap with that may be too wide.", "Without a U, the gap in r²SCAN of a compound with moments on an open d shell can be several times too narrow."]}, "run_times": {"this_property": ["HSE06 single point with band energies (36 atoms, 18 k-points, bands at 7 k-points, spin-polarised): 9.2 min on 32 vCPUs (AMD EPYC).", "r²SCAN single point with independent-particle optics, 2 runs (36 atoms, 75 k-points, spin-polarised): 1.8 min (1 k-point for the optics, 125 empty bands) and 44 min (208 empty bands, k·p interpolation between the k-points) on 16 vCPUs (AMD EPYC).", "Together these used 17 vCPU-hours."]}}